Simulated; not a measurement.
{"formula": "Cs3Ge2I7", "space_group": "I4/mmm", "property": "phonon spectrum", "method": {"name": "harmonic phonons by finite displacements in r²SCAN+rVV10", "program": "Our DFT code for the forces and phonopy 4.13 for the interpolation, with our own scripts for the force constants and sums", "known_error": "In our tests of r²SCAN, 11 of 136 crystals with a measured structure had an imaginary mode, and in 7 crystals whose lowest mode was at 20i to 73i cm⁻¹, VASP's lay within 9 cm⁻¹ of it."}, "notes": ["The force constants are from frozen waves at 4 distinct wavevectors, on a superlattice that is at least 11 Å across.", "The LO–TO splitting is from Born charges and ε∞ found by perturbation theory in our DFT code with r²SCAN.", "The optical frequencies at Γ are without the shift of the longitudinal modes.", "The zone's boundary is listed only where a wave doubles the cell.", "The dispersion's lines are in the reciprocal axes of the conventional cell, and run from Γ up to the wave that doubles the primitive cell. A point with * is interpolated, which is least sure for the lowest branches, and can make a real mode imaginary. At ζ = 0 the longitudinal modes have their shift for that direction.", "A negative frequency is an imaginary one.", "Wavevectors q are in the reciprocal axes of the conventional cell.", "The values leave out spin–orbit coupling.", "The remaining notes are on the crystal's structure and ground state.", "With spin–orbit coupling a gap in r²SCAN+rVV10 is usually too narrow, so it needn't be nearer the real one than the gap without."], "caution": "Some of these results are doubtful; see the notes after them.", "structure": {"cell": {"a": 5.864, "c": 30.58}, "sites": [["Cs", "2a", 0, 0, 0], ["Cs", "4e", 0, 0, 0.18], ["Ge", "4e", 0, 0, 0.4008], ["I", "2b", 0, 0, 0.5], ["I", "4e", 0, 0, 0.3045], ["I", "8g", 0, 0.5, 0.0949]], "relaxed_in": "r²SCAN+rVV10", "starting_structure": "a calculated one from the Alexandria database"}, "values": {"has_imaginary_modes": true, "most_imaginary_frequency_cm-1": -62, "most_imaginary_at": "Γ", "highest_frequency_cm-1": 145, "optical_frequencies_at_gamma_cm-1": [-62, -62, -59, -59, 18, 18, 34, 34, 39, 39, 42, 42, 43, 44, 46, 46, 47, 47, 51, 52, 53, 53, 57, 59, 64, 68, 68, 69, 71, 71, 79, 108, 131], "highest_longitudinal_frequency_at_gamma_cm-1": 137, "frequencies_at_zone_boundary_cm-1": {"q = (0, 0, 1)": [-62, -62, -59, -59, 5, 5, 18, 18, 26, 32, 34, 34, 40, 40, 41, 41, 42, 46, 46, 48, 48, 51, 52, 53, 53, 56, 66, 68, 68, 71, 71, 74, 77, 106, 132, 135], "q = (1/2, 0, 1/2)": [-52, -48, 20, 25, 28, 30, 31, 32, 33, 36, 38, 39, 41, 45, 45, 47, 49, 49, 57, 59, 59, 59, 60, 60, 63, 65, 65, 70, 77, 78, 101, 118, 121, 123, 137, 139], "q = (1/2, 1/2, 0)": [19, 20, 29, 30, 30, 30, 37, 37, 37, 37, 39, 39, 40, 44, 47, 47, 48, 59, 61, 61, 67, 67, 67, 72, 77, 78, 100, 110, 111, 123, 125, 126, 142, 142, 145, 145]}, "dispersion_cm-1": {"(ζ, 0, 0)": {"ζ = 0": [-62, -59, -59, 0, 0, 0, 18, 18, 32, 34, 36, 39, 42, 42, 43, 44, 46, 46, 47, 47, 51, 52, 52, 53, 57, 59, 64, 68, 68, 69, 70, 71, 79, 108, 131, 137], "ζ = 1/2*": [-52, -48, 21, 23, 29, 30, 31, 32, 33, 35, 38, 39, 41, 44, 46, 47, 49, 49, 57, 59, 59, 60, 60, 60, 62, 63, 68, 69, 76, 78, 101, 118, 121, 123, 137, 139], "ζ = 1": [-62, -62, -59, -59, 5, 5, 18, 18, 26, 32, 34, 34, 40, 40, 41, 41, 42, 46, 46, 48, 48, 51, 52, 53, 53, 56, 66, 68, 68, 71, 71, 74, 77, 106, 132, 135]}, "(ζ, ζ, 0)": {"ζ = 0": [-62, -59, -59, 0, 0, 0, 18, 18, 32, 34, 36, 39, 42, 42, 43, 44, 46, 46, 47, 47, 51, 52, 52, 53, 57, 59, 64, 68, 68, 69, 70, 71, 79, 108, 131, 137], "ζ = 1/4*": [19, 25, 28, 29, 32, 32, 33, 36, 38, 38, 40, 42, 43, 43, 46, 46, 49, 56, 58, 61, 61, 62, 65, 66, 67, 68, 70, 79, 90, 91, 93, 97, 99, 118, 132, 141], "ζ = 1/2": [19, 20, 29, 30, 30, 30, 37, 37, 37, 37, 39, 39, 40, 44, 47, 47, 48, 59, 61, 61, 67, 67, 67, 72, 77, 78, 100, 110, 111, 123, 125, 126, 142, 142, 145, 145]}, "(0, 0, ζ)": {"ζ = 0": [-62, -62, -59, -59, 0, 0, 0, 18, 18, 34, 34, 39, 39, 42, 42, 44, 46, 46, 46, 47, 47, 51, 52, 53, 53, 57, 63, 68, 68, 69, 71, 71, 79, 108, 131, 136], "ζ = 1/2*": [-62, -62, -59, -59, 3, 3, 15, 18, 18, 34, 34, 39, 40, 40, 42, 42, 45, 46, 46, 48, 48, 51, 52, 53, 53, 55, 65, 68, 68, 71, 71, 72, 78, 107, 132, 136], "ζ = 1": [-62, -62, -59, -59, 5, 5, 18, 18, 26, 32, 34, 34, 40, 40, 41, 41, 42, 46, 46, 48, 48, 51, 52, 53, 53, 56, 66, 68, 68, 71, 71, 74, 77, 106, 132, 135]}}, "density_of_states": {"bin_width_cm-1": 10, "percent_of_modes": [0, 2, 9, 17, 16, 11, 13, 9, 2, 3, 3, 3, 3, 3, 3], "percent_imaginary": 3.0}, "mean_frequency_cm-1": null, "zero_point_energy_meV_per_atom": null, "vibrational_entropy_J_per_K_mol_atoms": null, "isochoric_heat_capacity_J_per_K_mol_atoms": null}, "ground_state": {"method": "r²SCAN+rVV10", "program": "our DFT code", "energy_above_hull_meV_per_atom": 9, "magnetic_order": "none"}, "notes_on_the_results": {"notes": ["There are imaginary modes at 3 of the 4 wavevectors that were calculated. The lowest calculated mode is 62i cm⁻¹ at Γ. It has 72% of its kinetic energy on Ge and 28% on I, and moves the atoms mostly perpendicular to c. Ge moves furthest. So the crystal would distort at 0 K, unless zero-point motion prevents it. Heat can make such a structure stable, which harmonic phonons can't show.", "The sums over the modes don't count as values, since they need every mode to be real. With every imaginary mode, which is 3.0% of all, taken as a real one of the same size, the sums over the zone give a mean frequency of 61 cm⁻¹, a zero-point energy of 11.3 meV per atom, and at 298 K an entropy of 59.0 and a heat capacity of 24.7 J/(K·mol of atoms).", "The remaining notes are on the crystal's structure and ground state.", "At its size, the gap in r²SCAN+rVV10 is typically 20 to 40% too narrow, by our tests, and can be under half the real one."]}, "run_times": {"this_property": ["Our DFT code, r²SCAN+rVV10 single point, 38 runs: from 24 s (12 atoms, 200 k-points) to 3.7 min (24 atoms, 100 k-points) on 16 vCPUs, summing to 67 min.", "Our DFT code, r²SCAN DFPT permittivity and Born charges with their ground state (12 atoms, 49 k-points, 121-point k-mesh for the density and further k-points of its own for the field's response): 2.2 min on 16 vCPUs (Intel Xeon).", "phonopy, phonon spectrum and thermal properties from given force constants (12 atoms): 2 s on 4 vCPUs (AMD EPYC).", "phonopy, phonon density of states from given force constants (12 atoms): 2 s on 4 vCPUs (AMD EPYC).", "phonopy, phonon dispersion from given force constants (12 atoms): 1 s on 4 vCPUs (AMD EPYC).", "Together these used 19 vCPU-hours."]}}